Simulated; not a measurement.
{"formula": "NbMn2", "space_group": "P6_3/mmc", "property": "relaxed structure and ground state", "method": {"name": "r²SCAN+D3", "program": "dft", "in_general": "The crystal is relaxed with density functional theory in a plane-wave PAW code, using r²SCAN+D3, with spin. That is r²SCAN, a meta-GGA functional, with the D3(BJ) correction for dispersion forces. DFT starts from a learned potential's guess (PET-MAD or PET-OMat) where that lies near the starting structure, and from the starting structure too where the guess goes far. A few collinear magnetic orders are tried wherever a moment survives, and the relaxation keeps the starting symmetry unless such an order lowers it. All this is at 0 K, for perfectly ordered crystals, without zero-point energy, spin–orbit coupling or a Hubbard U. D3 adds an attraction between pairs of atoms, whose strength goes by their elements and their numbers of neighbours. It is used with Becke–Johnson damping and without its three-body term. D4 has one, but its pair terms differ too, since they depend on charges and have other fitted numbers. In the binding between layers, chains or molecules, that difference outweighed the triples in about half of 38 crystals that we compared. For some elements the pairs' strength can change abruptly with the number of neighbours, which put steps of up to 75 meV per atom in the energies of their measured crystals as we scaled the cells. Such steps turned up with Cr, Mn, Fe, Co, Ni, Ge, Mo, Tc, Ru, Pd, In, Sn, W, Re, Tl and Pb, though seldom with some of them.", "caveats": ["In our tests, without D3, r²SCAN made most magnetic metals' net moments too large, a few by over half. A weak moment can be several times too large, and even a large one may not be real."]}, "notes": ["In our tests, without D3, r²SCAN made most magnetic metals' net moments too large, a few by over half. A weak moment can be several times too large, and even a large one may not be real.", "The dispersion term of r²SCAN+D3 can change abruptly with an atom's number of neighbours. As we scaled measured crystals' cells, this put steps of up to 75 meV per atom in the energies of some with Mn. We didn't check this crystal or its elements' references for such a step. One could make its cell and energy wrong."], "caution": "Some of these results are doubtful; see the notes after them.", "values": {"volume_Å3_per_atom": 14.39, "density_g_per_cm3": 7.8, "formation_energy_eV_per_atom": -0.063, "band_gap_eV": 0.0, "magnetic_order": "antiferromagnetic", "net_spin_moment_μB_per_formula_unit": 0.0, "largest_atomic_spin_moment_μB": 2.89}, "structure": {"cell": {"a": 4.992, "c": 7.999}, "sites": [["Nb", "4f", "1/3", "2/3", 0.0686], ["Mn", "2a", 0, 0, 0], ["Mn", "6h", 0.8282, 0.6564, 0.25]], "relaxed_in": "r²SCAN+D3", "starting_structure": "a calculated one from the Materials Project", "before_relaxation": {"space_group": "P6_3/mmc", "cell": {"a": 5.088, "c": 7.937}, "sites": [["Nb", "4f", "1/3", "2/3", 0.0601], ["Mn", "2a", 0, 0, 0], ["Mn", "6h", 0.8302, 0.6604, 0.25]]}}, "notes_on_the_results": {"notes": ["Relaxed NbMn₂: space group P6_3/mmc, 12 atoms in the primitive cell, 14.39 Å³ per atom, 7.80 g/cm³", "Neighbours: Nb has 12 Mn (6 at 2.89, 3 at 2.91 and 3 at 2.93 Å) and 4 Nb (1 at 2.90 and 3 at 3.08 Å). Mn1 has 6 Mn at 2.49 Å and 6 Nb at 2.93 Å [icosahedron]. Mn2 has 6 Mn (2 at 2.42, 2 at 2.49 and 2 at 2.57 Å) and 6 Nb (4 at 2.89 and 2 at 2.91 Å) [icosahedron].", "Formation energy: −0.063 eV per atom, from bcc Nb (space group Im-3m) and antiferromagnetic δ-Mn (space group Im-3m, not its usual form).", "Magnetism: antiferromagnetic, with no net moment. Spins are opposed in 2/3 of the Mn2–Mn2 pairs at 2.42 Å and in all of the Mn1–Mn2 pairs at 2.49 Å. The moments within atomic spheres, whose radii are about 0.4 of each atom's shortest bond and so grow with it, are Mn1 ±2.79; Mn2 ±2.89 and ±2.86 μB.", "This is the lowest state found from 32 collinear starts. On the structure relaxed from parallel spins, rougher runs with fewer k-points give the states these energies in meV per Mn, by the share of pairs that are opposed: this order (2/3 of Mn2–Mn2 at 2.43 Å and all of Mn1–Mn2 at 2.44 Å), −39; none of Mn2–Mn2 at 2.43 Å and all of Mn1–Mn2 at 2.44 Å, 0; 1/3 of Mn2–Mn2 at 2.43 Å and 5/6 of Mn1–Mn2 at 2.44 Å, +1.6. With each relaxed and with the full k-points, this state lies 82 meV per Mn below the state that parallel spins led to. Some spins of a parallel start turned over by themselves, so there is no relaxed parallel state to compare with. The list leaves out further states, from +6.7 up.", "By our own fit to the orders' energies, the couplings compete. So a non-collinear order, which this search leaves out, may be lower.", "This order strains the crystal by up to 1.3% and shifts atoms by up to 0.08 Å, which is averaged out in the structure above.", "Band gap (r²SCAN+D3): none, so it is a metal. The density of states at the Fermi level, averaged over about 0.1 eV, is 0.77 per eV per atom."], "on_the_method": {"caveats": ["By our own fit to the orders' energies, the couplings compete. So a non-collinear order, which this search leaves out, may be lower."]}}, "run_times": {"this_calculation": ["r²SCAN+D3 single point, 4 runs (12 atoms, spin-polarised): from 24 s (75 k-points) to 41 s (245 k-points, light settings) on 4 vCPUs, summing to 1.9 min.", "r²SCAN+D3 single point (12 atoms, 245 k-points, spin-polarised, light settings): 90 s on 16 vCPUs (AMD EPYC).", "r²SCAN+D3 relaxation, with its SCF unconverged (12 atoms, 320 k-points, spin-polarised, 2 steps): 2.1 min on 16 vCPUs (Intel Xeon).", "r²SCAN+D3 relaxation (12 atoms, 320 k-points, spin-polarised, 11 steps): 7.6 min on 16 vCPUs (Intel Xeon).", "r²SCAN+D3 single point, 17 runs (12 atoms, light settings): from 9 s (245 k-points) to 1.8 min (245 k-points, spin-polarised) on 4 vCPUs, summing to 12 min.", "r²SCAN+D3 single point, 16 runs (spin-polarised): from 12 s (24 atoms, 120 k-points, light settings) to 35 s (12 atoms, 245 k-points, light settings) on 16 vCPUs, summing to 5.4 min.", "r²SCAN+D3 relaxation, 4 runs (spin-polarised): from 32 s (24 atoms, 128 k-points, 8 steps) to 2.3 min (24 atoms, 128 k-points, 7 steps) on 16 vCPUs (Intel Xeon), summing to 5.4 min.", "r²SCAN+D3 single point with band energies (24 atoms, 240 k-points, bands at 137 k-points, spin-polarised): 2.9 min on 16 vCPUs (Intel Xeon).", "s-dftd3, D3 dispersion energies at several volumes (12 atoms): 1 s on 4 vCPUs (AMD EPYC).", "Together these used 7.6 vCPU-hours."]}}